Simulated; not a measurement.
{"formula": "Ba2PdAu3Ge4", "space_group": "P-4m2", "property": "electric field gradients and quadrupole couplings", "method": {"name": "r²SCAN", "program": "our DFT code", "known_error": "These runs use's own PAW data, which differ from the ground state's."}, "notes": ["The gradients are for atoms at rest. Vzz is the tensor's principal value of largest size. A coupling is the size of eQVzz/h, for the isotope's tabulated quadrupole moment Q (Stone, IAEA, INDC(NDS)-0833, 2021). A site's number counts its element's sites in the structure's order.", "Spin–orbit coupling is left out, which can move the gradients at and beside Au. In our tests it moved some heavy elements' by next to nothing, and Bi's in Bi₂Se₃ by over half."], "caution": "Some of these results are doubtful; see the notes after them.", "values": {"sites": {"Ba": {"Vzz_1e21_V_per_m2": 1.7, "asymmetry": 0.27, "isotope": "137Ba", "quadrupole_coupling_size_MHz": 9.7, "highest_NQR_line_MHz": 4.91}, "Pd": {"Vzz_1e21_V_per_m2": 4.11, "asymmetry": 0.0, "isotope": "105Pd", "quadrupole_coupling_size_MHz": 65.6, "highest_NQR_line_MHz": 19.7}, "Au1": {"Vzz_1e21_V_per_m2": 7.64, "asymmetry": 0.0, "Vzz_axis": "along c", "isotope": "197Au", "quadrupole_coupling_size_MHz": 101, "highest_NQR_line_MHz": 50.5}, "Au2": {"Vzz_1e21_V_per_m2": 2.13, "asymmetry": 0.09, "Vzz_axis": "along c (towards a neighbouring Ge)", "isotope": "197Au", "quadrupole_coupling_size_MHz": 28.1, "highest_NQR_line_MHz": 14.1}, "Ge1": {"Vzz_1e21_V_per_m2": -9.73, "asymmetry": 0.0, "isotope": "73Ge", "quadrupole_coupling_size_MHz": 46.1, "highest_NQR_line_MHz": 7.69}, "Ge2": {"Vzz_1e21_V_per_m2": -9.34, "asymmetry": 0.0, "isotope": "73Ge", "quadrupole_coupling_size_MHz": 44.3, "highest_NQR_line_MHz": 7.38}, "Ge3": {"Vzz_1e21_V_per_m2": 2.31, "asymmetry": 0.37, "isotope": "73Ge", "quadrupole_coupling_size_MHz": 10.9, "highest_NQR_line_MHz": 1.8}}}, "structure": {"cell": {"a": 4.616, "c": 10.498}, "sites": [["Ba", "2g", 0, 0.5, 0.2497], ["Pd", "1a", 0, 0, 0], ["Au", "1b", 0.5, 0.5, 0], ["Au", "2g", 0, 0.5, 0.6258], ["Ge", "1c", 0.5, 0.5, 0.5], ["Ge", "1d", 0, 0, 0.5], ["Ge", "2g", 0, 0.5, 0.8833]], "relaxed_in": "r²SCAN", "starting_structure": "a calculated one from the Alexandria database"}, "ground_state": {"method": "r²SCAN", "program": "our DFT code", "energy_above_hull_meV_per_atom": 22, "magnetic_order": "none"}, "notes_on_the_results": {"notes": ["By Löwdin's projections in our DFT code, Au1's d orbitals hold 9.57 electrons, and dxy + dx²−y² − (dxz + dyz)/2 − dz² is −0.02, with z along the axis of Vzz; Au2's d orbitals hold 9.54 electrons, and dxy + dx²−y² − (dxz + dyz)/2 − dz² is −0.03, with z along the axis of Vzz. These counts move charge from anions to cations, so they compare only between sites with like neighbours, and to about 0.03 electron. A positive imbalance makes Vzz more positive, but uneven p orbitals, which aren't counted, often outweigh it.", "The gradient at Pd is what is left of large parts that cancel. In our repeats of gradients over 0.3 × 10²¹ V/m² that passed our other checks, our DFT code's and VASP's sizes differed by over a quarter at 3 of 36 sites of Pd.", "The gradient at Au1 and Au2 is less sure than the known error says. Those of linear gold(I) were 11 to 38% too small, and those of square-planar gold(III) up to 1.9 mm/s off, most of all where the measured one is near zero.", "At Ba, Pd, Ge1, Ge2 and Ge3, a coarser mesh of k-points may change the gradient by up to a quarter, or by 0.04 × 10²¹ V/m² where it is small."]}, "run_times": {"this_property": ["Our DFT code, r²SCAN single point with electric field gradients (10 atoms, 1,800 k-points): 3.1 min on 4 vCPUs (Intel Xeon).", "Our DFT code, r²SCAN single point with electric field gradients on a coarser k-mesh as a check (10 atoms, 784 k-points): 78 s on 4 vCPUs (Intel Xeon).", "Our DFT code, r²SCAN single point (10 atoms, 384 k-points): 40 s on 4 vCPUs (AMD EPYC).", "Together these used 20 vCPU-minutes."]}}